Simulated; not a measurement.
{"formula": "Sc6AuGa5", "space_group": "Cmmm", "property": "Mössbauer parameters", "of": {"nucleus": "197Au"}, "method": {"name": "r²SCAN", "program": "dft", "known_error": "Those of linear gold(I) were 11 to 38% too small, and those of square-planar gold(III) up to 1.9 mm/s off, most of all where the measured one is near zero."}, "notes": ["Spin–orbit coupling is left out, which can move the gradients at and beside Au. In our tests it moved some heavy elements' by next to nothing, and Bi's in Bi₂Se₃ by over half.", "Where the asymmetry is near 1, the signs and Vzz's axis say little.", "The line was fitted to shifts from −1.47 to +2.45 mm/s, so one outside that range may be further off."], "values": {"sites": {"Au": {"isomer_shift_mm_per_s": null, "quadrupole_splitting_mm_per_s": 0.12, "Vzz_1e21_V_per_m2": 1.02, "asymmetry": 0.89, "Vzz_axis": "along b"}}}, "structure": {"cell": {"a": 4.726, "b": 14.188, "c": 6.758}, "sites": [["Sc", "4k", 0, 0, 0.2527], ["Sc", "8n", 0, 0.3329, 0.2505], ["Au", "2b", 0.5, 0, 0], ["Ga", "2c", 0.5, 0, 0.5], ["Ga", "4i", 0, 0.1646, 0], ["Ga", "4j", 0, 0.1671, 0.5]], "relaxed_in": "r²SCAN", "starting_structure": "a calculated one from the Alexandria database"}, "ground_state": {"method": "r²SCAN", "program": "dft", "energy_above_hull_meV_per_atom": 48, "magnetic_order": "none"}, "notes_on_the_results": {"notes": ["The parameters are for atoms at rest. Velocities are for the γ ray of 77.3 keV. The splitting has the sign of eQVzz, for the ground level's tabulated quadrupole moment Q of +547 mb (Stone, IAEA, INDC(NDS)-0833, 2021).", "At Au the isomer shift comes out as +4.90 mm/s.", "At Au, a coarser mesh of k-points changes the quadrupole splitting by 0.01 mm/s.", "By Löwdin's projections in the DFT code, Au's d orbitals hold 9.58 electrons, and dxy + dx²−y² − (dxz + dyz)/2 − dz² is +0.01, with z along the axis of Vzz. These counts move charge from anions to cations, so they compare only between sites with like neighbours, and to about 0.03 electron. A positive imbalance makes Vzz more positive, but uneven p orbitals, which aren't counted, often outweigh it.", "The isomer shift is against a source in Pt, from the density at the nucleus by a straight line that is fitted to the measured shifts of 12 sites. It misses those by nearly a fifth of their range, so the shift isn't given as a value."]}, "run_times": {"this_property": ["r²SCAN single point with electric field gradients (12 atoms, 900 k-points): 65 s on 4 vCPUs (Intel Xeon).", "r²SCAN single point with electric field gradients on a coarser k-mesh as a check (12 atoms, 384 k-points): 29 s on 4 vCPUs (Intel Xeon).", "r²SCAN single point (12 atoms, 384 k-points): 54 s on 4 vCPUs (AMD EPYC).", "Together these used 9.9 vCPU-minutes."]}}